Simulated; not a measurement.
{"formula": "AgBr", "space_group": "Fm-3m", "property": "the elastic constants, and the bulk, shear and Young's moduli", "method": {"name": "small strains, starting from the crystal as relaxed in SCAN", "program": "VASP 6.6.1", "run_in": "SCAN", "as_run": ["VASP strained the relaxed crystal, in SCAN."], "in_general": "The cell is strained slightly along each independent direction, its atoms are relaxed, and the elastic constants are read from the stresses, in the ground state's own method and magnetic order. The moduli are Hill's means for a dense polycrystal at 0 K. They say how a perfect crystal gives at first, and nothing of when it yields or breaks. Our DFT code, VASP or ABINIT gives the forces and stresses, and our own scripts fit the constants to them. Outside our DFT code they also relax the atoms, and they correct VASP's stress for its cutoff."}, "notes": ["VASP strained the relaxed crystal, in SCAN."], "structure": {"cell": {"a": 5.768}, "sites": [["Ag", "4a", 0, 0, 0], ["Br", "4b", 0.5, 0.5, 0.5]], "relaxed_in": "SCAN", "starting_structure": "a measured one from the Crystallography Open Database"}, "values": {"bulk_modulus_in_GPa": 47, "shear_modulus_in_GPa": 11, "Young's_modulus_in_GPa": 30}, "notes_on_the_results": {"notes": ["Elastic constants in GPa (atoms relaxed under strains of about 1%): C₁₁ = 67.8, C₁₂ = 36.7, C₄₄ = 8.4.", "A polycrystal, by Hill's mean: bulk modulus 47.1 GPa, shear modulus 10.8 GPa, Young's modulus 30.0 GPa, Poisson's ratio 0.39."]}, "run_times": {"this_calculation": ["The learned potential PET-OMat, finite-difference Hessian to precondition DFT's relaxation, 2 runs (2 atoms): 1 s each on 4 vCPUs (AMD EPYC).", "VASP, SCAN relaxation in a fixed cell for the elastic constants, 2 runs (2 atoms, 7×7×7 k-mesh, 1 step): 49 to 52 s each on 4 vCPUs (AMD EPYC).", "Together these used 6.9 vCPU-minutes."]}}